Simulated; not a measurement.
{"what": "The passage of one Mn atom through graphene with a single C vacancy, at 4% biaxial tension.", "series": ["Metals through graphene with a single C vacancy, at 4% biaxial tension (the metal changes)", "Mn through graphene with a single C vacancy, under biaxial tension (the strain changes)"], "method": "Plane-wave PAW DFT in our DFT code, with a smooth cutoff about 480 eV, Gaussian smearing of 0.05 eV, a dipole correction and a search for lower electronic states at each minimum and top. Structures, and every value that names no other method, are from r²SCAN+rVV10 on a shifted 2×2 k-mesh, at its own lattice constant. The values of HSE06+rVV10, rev-vdW-DF2, RPBE are single points at those structures, and not their own minima or saddles. HSE06's rVV10 has our DFT code's own fitted damping. RPBE has no dispersion. Each value under energies includes the change that r²SCAN+rVV10 gave on a shifted 4×4 k-mesh. The periodic cell is neutral, with one guest, and the sheet free-standing, with no substrate, metal film or field. Energies are static, with no zero-point or thermal terms, and with collinear spin and no spin–orbit coupling.", "search": "The learned potential PET-MAD-S 1.6 proposed the structures: it dropped the atom on up to ten spots of each face (or of one, where they're alike) and put it at 16 random places in the sheet, all within 2.3 Å of the defect's middle, and relaxed 1 way through, of which 1 had its minima relaxed in DFT. The minima and tops given here were then relaxed in r²SCAN+rVV10, with every atom free and the cell fixed, the tops by a climbing elastic band. The atom was also dropped into the widest channel in r²SCAN+rVV10 itself. The path is the lowest over all those hops, which may be joined through copies by symmetry. Hops that looked far lower than the highest weren't climbed. No path was tried on which the atom stays behind in place of one of the sheet's, so a lower route may exist.", "lab_check": "The barriers are unchecked, as we found no measured one for a metal's passage through a known opening. Against related measurements, mostly on supported sheets or bulk crystals, r²SCAN+rVV10 missed two of our marks. Taking a top under the free atom's energy plus 0.3 eV as passable, it gave 4 of 5 reported outcomes (3 of them inferred with DFT's help), but not the only one that was blocked, Au at bilayer silica. For K on graphene it gave a binding 46% (0.46 eV) stronger, and a height just over 7% lower, than those on graphite, against marks of 25% and 7%. It met our marks on 6 bond lengths in graphene's holes (1.2% off on average; 4 are EXAFS fits of N-doped carbon powders) and on adatoms' sites and magnetism (5 of 6 right, but not Co's site).", "known_errors": "The search can miss a lower path or minimum. A second one, with other random starts and twice the effort, moved 5 of 58 random cases' barriers by over 0.1 eV: one down by 0.4 eV (53%), and four up by 8 to 14%. Another learned potential led DFT to a barrier over 0.1 eV lower in 2 of 27 (by 4 to 5%), and to such a deeper minimum in 1 of 28 (by 7% of its binding). Cells about twice as large moved 10 barriers by 0.05 eV on average (1.5% of their mean, but 45% of the smallest), and their binding energies by up to 7%, though the cases that depend most on the k-mesh weren't among them. In 4 cases VASP, on the same structures, differed by up to 0.02 eV in the barrier (at most 8%) and up to 0.13 eV in the binding energy (29% of that one).", "definitions": "A minimum counts if the guest has pulled none of the sheet's atoms from its place and lies within 3.1 Å of the defect's axis, or else only where no other was found. A landing is the lowest such one that an atom dropped from that side relaxed into, which can lie within the sheet, or at which the proposed paths stopped at over 0.5 Å from the middle on that side, if the way from there has the same top. A barrier is the path's top over that landing, so it leaves out the energy to get away again afterwards. The binding energy is the free atom's and the empty sheet's, less that of the deepest minimum that counts, which needn't lie on the path. A height is over the sheet's middle plane, as that lies about the atom. The solid metal is Mn started in its antiferromagnetic γ form, which in r²SCAN+rVV10 slides to bcc.", "empty_sheet": {"cell": "C71", "unstrained_lattice_constant_A": 2.455, "faces_are_alike": true, "widest_straight_channel_radius_to_the_nuclei_A": 1.65, "buckling_A": 0.0, "cell_moment_muB": {"r²SCAN+rVV10": 2.0, "HSE06+rVV10": 2.0, "rev-vdW-DF2": 2.0, "RPBE": 2.0}, "work_function_of_the_upper_face_eV": 4.65, "about": "This is the lowest form that was found from starts near the plain cut. One whose atoms have hopped to other sites could be lower.", "largest_move_as_the_opening_relaxed_A": 0.21}, "free_atom_moment_muB": {"r²SCAN+rVV10": 5.0, "HSE06+rVV10": 5.0, "rev-vdW-DF2": 5.0, "RPBE": 5.0}, "outcome": "In r²SCAN+rVV10 the opening holds the atom 5.9 eV more tightly than the perfect sheet does, so getting away costs more than passing.", "energies": {"barrier_from_above_eV": {"r²SCAN+rVV10": 1.39, "HSE06+rVV10": 1.36, "rev-vdW-DF2": 1.37, "RPBE": 1.5}, "binding_energy_eV": {"r²SCAN+rVV10": 6.65, "HSE06+rVV10": 5.95, "rev-vdW-DF2": 7.18, "RPBE": 6.46}, "top_over_the_free_atom_eV": {"r²SCAN+rVV10": -5.26, "HSE06+rVV10": -4.59, "rev-vdW-DF2": -5.81, "RPBE": -4.97}, "deepest_minimum_over_the_solid_metal_eV": {"r²SCAN+rVV10": -3.2}, "top_over_the_solid_metal_eV": {"r²SCAN+rVV10": -1.81}, "deepest_minimum_over_an_adatom_on_the_perfect_sheet_eV": {"r²SCAN+rVV10": -5.91, "HSE06+rVV10": -5.57, "rev-vdW-DF2": -6.72, "RPBE": -6.41}, "top_over_an_adatom_on_the_perfect_sheet_eV": {"r²SCAN+rVV10": -4.52, "HSE06+rVV10": -4.21, "rev-vdW-DF2": -5.35, "RPBE": -4.91}}, "agreement": {"barrier_from_above": "The 4 functionals span 0.14 eV (10% of r²SCAN+rVV10's value), and agree on the sign.", "binding_energy": "The 4 functionals span 1.23 eV (18% of r²SCAN+rVV10's value), and agree on the sign.", "top_over_the_free_atom": "The 4 functionals span 1.22 eV (23% of r²SCAN+rVV10's value), and agree on the sign."}, "rates": {"about": "log₁₀ of the passages a second of an atom at the upper landing, by Arrhenius's law with an assumed, and not calculated, attempt frequency of 10¹³ per second. It leaves out getting away on the far side, and the atom's leaving by easier ways.", "at_100_C": {"r²SCAN+rVV10": -5.8, "HSE06+rVV10": -5.4, "rev-vdW-DF2": -5.5, "RPBE": -7.3, "spread_in_decades": 1.9}, "at_400_C": {"r²SCAN+rVV10": 2.6, "HSE06+rVV10": 2.8, "rev-vdW-DF2": 2.7, "RPBE": 1.8, "spread_in_decades": 1.0}}, "landing_from_above": {"height_A": 0.88, "nearest_neighbours_A": {"C": [1.84, 1.84, 1.84]}, "guest_hirshfeld_moment_muB": 2.84, "guest_bader_charge_e": 1.09, "largest_move_of_a_sheet_atom_A": 0.13, "cell_moment_muB": {"r²SCAN+rVV10": 3.0, "HSE06+rVV10": 3.0, "rev-vdW-DF2": 3.0, "RPBE": 3.0}, "work_function_of_the_upper_face_eV": 4.23}, "top_of_the_path": {"height_A": -0.0, "nearest_neighbours_A": {"C": [1.77, 1.77, 1.77]}, "guest_hirshfeld_moment_muB": 2.78, "guest_bader_charge_e": 1.11, "largest_move_of_a_sheet_atom_A": 0.13, "cell_moment_muB": {"r²SCAN+rVV10": 3.0, "HSE06+rVV10": 3.0, "rev-vdW-DF2": 3.0, "RPBE": 3.0}, "work_function_of_the_upper_face_eV": 4.43, "energy_of_bending_the_sheet_alone_eV": 0.4}, "path": {"about": "From above to below, in r²SCAN+rVV10, without the finer mesh. Energies count from the landing from above, and the images' include the smearing's entropy.", "steps": [{"minimum_eV": 0.0, "height_A": 0.88, "nearest_neighbours_A": {"C": [1.84, 1.84, 1.84]}}, {"hop": "climbed", "top_eV": 1.4, "images_height_A": [0.88, 0.61, -0.0, -0.6, -0.88], "images_eV": [0.0, 0.27, 1.4, 0.28, 0.0], "images_cell_moment_muB": [3.0, 3.0, 3.0, 3.0, 3.0]}, {"minimum_eV": 0.0, "height_A": -0.88, "nearest_neighbours_A": {"C": [1.84, 1.84, 1.84]}}], "crosses_this_far_from_the_axis_A": 0.0}, "structures": {"about": "Cartesian positions in Å, from r²SCAN+rVV10, of the guest and of 24 of the sheet's atoms about its way.", "cell": [[15.318, 0.0, 0.0], [-7.659, 13.265, 0.0], [0.0, 0.0, 14.0]], "empty": ["C 1.42 -0.82 0.00", "C -1.27 2.25 0.00", "C 0.03 1.68 0.00", "C -1.28 3.72 0.00", "C 1.29 -2.23 0.00", "C 2.57 -2.97 0.00", "C 2.57 0.00 0.00", "C 3.85 -0.74 0.00", "C 1.30 2.27 0.00", "C 2.57 1.50 0.00", "C 0.00 4.45 0.00", "C 1.30 3.74 0.00", "C 3.84 -2.22 0.00", "C 3.83 2.22 0.00", "C -3.86 -0.76 0.00", "C -3.85 -2.23 0.00", "C -2.59 -2.99 0.00", "C -2.58 -0.03 0.00", "C -1.44 -0.87 0.00", "C -3.82 2.20 0.00", "C -2.55 1.47 0.00", "C 0.00 -4.43 0.00", "C -1.32 -2.26 0.00", "C -0.01 -2.98 0.00"], "landing_from_above": ["Mn 0.00 0.00 0.94", "C 1.43 -0.82 0.11", "C -1.30 2.27 0.04", "C 0.00 1.65 0.11", "C -1.29 3.73 0.00", "C 1.31 -2.26 0.04", "C 2.58 -2.98 0.00", "C 2.61 -0.01 0.04", "C 3.88 -0.74 0.00", "C 1.30 2.27 0.04", "C 2.58 1.49 0.03", "C 0.00 4.45 0.00", "C 1.29 3.73 0.00", "C 3.85 -2.22 -0.01", "C 3.84 2.22 0.00", "C -3.88 -0.74 0.00", "C -3.85 -2.22 0.00", "C -2.58 -2.98 0.00", "C -2.61 -0.01 0.04", "C -1.43 -0.82 0.11", "C -3.84 2.22 0.01", "C -2.58 1.49 0.03", "C 0.00 -4.43 0.01", "C -1.32 -2.26 0.04", "C 0.00 -2.97 0.03"], "top_of_the_path": ["Mn 0.00 0.00 0.00", "C 1.53 -0.88 0.00", "C -1.32 2.31 0.00", "C 0.00 1.77 0.00", "C -1.31 3.76 0.00", "C 1.34 -2.30 0.00", "C 2.60 -3.01 0.00", "C 2.66 -0.01 0.00", "C 3.91 -0.75 0.00", "C 1.32 2.31 0.00", "C 2.59 1.50 0.00", "C 0.00 4.47 0.00", "C 1.31 3.76 0.00", "C 3.87 -2.23 0.00", "C 3.85 2.22 0.00", "C -3.91 -0.75 0.00", "C -3.87 -2.23 0.00", "C -2.60 -3.01 0.00", "C -2.66 -0.01 0.00", "C -1.53 -0.88 0.00", "C -3.85 2.22 0.00", "C -2.59 1.50 0.00", "C 0.00 -4.44 0.00", "C -1.34 -2.30 0.00", "C 0.00 -2.99 0.00"]}, "run_times": ["relaxation with r²SCAN+rVV10 in our DFT code (2 atoms): 4 s on 8 vCPUs (AMD EPYC).", "starting structures, relaxed by the learned potential PET-MAD-S 1.6 (71 atoms): 55 s on 4 vCPUs (AMD EPYC).", "r²SCAN+rVV10 relaxations in our DFT code, with searches for lower electronic states, 17 runs (71 to 72 atoms): 135 to 329 s each on 16 vCPUs (AMD EPYC, Intel Xeon).", "a search for resting places and paths, by the learned potential PET-MAD-S 1.6 (72 atoms): 143 s on 8 vCPUs (AMD EPYC).", "r²SCAN+rVV10 climbing elastic band in our DFT code, with a search for lower electronic states at its top (72 atoms): 776 s on 16 vCPUs (Intel Xeon).", "single points in our DFT code, with searches for lower electronic states, by r²SCAN+rVV10, rev-vdW-DF2, RPBE, 4 runs (1 to 72 atoms): 38 to 1,653 s each on 16 vCPUs (AMD EPYC, Intel Xeon).", "HSE06+rVV10 single point in our DFT code, started from r²SCAN+rVV10's, with searches for lower electronic states, 3 runs (71 to 72 atoms): 27 to 35 s each on one H100.", "single points in our DFT code, with searches for lower electronic states, by r²SCAN+rVV10 (71 atoms): 259 s on 16 vCPUs (Intel Xeon).", "HSE06+rVV10 single point in our DFT code, started from r²SCAN+rVV10's, with searches for lower electronic states (1 atoms): 14 s on one H200.", "r²SCAN+rVV10 relaxation of the solid metal in our DFT code (2 atoms): 13 s on 8 vCPUs (AMD EPYC)."]}